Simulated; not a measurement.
{"formula": "K2CoBr6", "space_group": "R-3m", "property": "relaxed structure and formation energy", "method": {"name": "r²SCAN+U+rVV10 (U = 2.3 eV on Co)", "program": "dft", "known_error": "On oxides and halides with a U in our tests, it missed measured formation enthalpies by 0.03 eV per atom and volumes by 2% on average. Its competing phases and elements may have used any of our builds. Put on one zero, their energies agreed within 0.13 meV per atom in nine of ten, but about one magnetic run in fifty ended in another state."}, "notes": ["A learned potential took the relaxation's first steps, and DFT finished it. No distortion of lower symmetry was looked for, except any that an order of spins or orbitals brings, so the crystal may be unstable against one.", "The hull is built from a list of measured and predicted phases of these elements, in the same method. Most of those were relaxed by a learned potential and then loosely by DFT, which in a few left the potential's cell as it was.", "The energies of the metals with a U, and of O₂, F₂ and Cl₂, each have a shift that is fitted to measured formation enthalpies.", "The states at the Fermi level are averaged over about 0.1 eV.", "The formation energy is relative to bcc K, Co's fitted energy and solid Br₂.", "Our list of phases has no other structure of this formula, so none was compared.", "r²SCAN+U+rVV10 can choose the wrong magnetic order, or give one to a crystal that really has none.", "With a U, an order of the d orbitals can distort a crystal far more than it really does."], "caution": "Some of these results are doubtful; see the notes after them.", "structure": {"cell": {"a": 7.132, "c": 17.355}, "sites": [["K", "6c", 0, 0, 0.2495], ["Co", "3a", 0, 0, 0], ["Br", "18h", 0.1632, 0.8368, 0.0809]], "relaxed_in": "r²SCAN+U+rVV10 (U = 2.3 eV on Co)", "before_relaxation": {"source": "a calculated one from the Alexandria database", "space_group": "Fm-3m", "cell": {"a": 10.299}, "sites": [["K", "8c", 0.25, 0.25, 0.25], ["Co", "4a", 0, 0, 0], ["Br", "24e", 0.2343, 0, 0]]}}, "values": {"formation_energy_eV_per_atom": -1.023, "energy_above_hull_meV_per_atom": 108, "band_gap_eV": 0.0, "states_at_fermi_level_per_eV_per_atom": 0.48, "unenhanced_sommerfeld_coefficient_mJ_per_K2_per_mol_of_atoms": 1.12, "density_g_per_cm3": 4.02, "volume_Å3_per_atom": 28.31, "magnetic_order": "ferromagnetic", "kind_of_order_is_decided_in_this_method": false, "net_moment_μB_per_formula_unit": 1.03, "dimensions_of_bonding": 3, "is_polar": false, "nearest_neighbours_Å": {"Co–Br": 2.46, "K–Br": 3.55}, "neighbours": {"K": "12 Br (6 at 3.55 and 6 at 3.57 Å) [KBr₁₂ cuboctahedron]", "Co": "6 Br at 2.46 Å [CoBr₆ octahedron]", "Br": "1 Co at 2.46 Å and 4 K (2 at 3.55 and 2 at 3.57 Å)"}, "lowest_mixture_of_other_formulas": [{"formula": "KCoBr3", "space_group": "Pnma", "share_of_atoms": 0.556, "formation_energy_eV_per_atom": -1.208, "structure_is_by_analogy": true}, {"formula": "KBr3", "space_group": "Pnma", "share_of_atoms": 0.444, "formation_energy_eV_per_atom": -1.036, "structure_is_by_analogy": true}], "energy_above_that_mixture_meV_per_atom": 108}, "notes_on_the_results": {"notes": ["The crystal's structure is within 0.1 Å of space group Fm-3m.", "The crystal's relaxation began in space group Fm-3m with 9 atoms in the primitive cell, and didn't keep that symmetry.", "The magnetic order is undecided, since the orders that were compared may have ended in different structures or states.", "Occupations of the d shells' natural orbitals, out of 1 for each spin, with U = 2.3 eV on Co: Co, majority 1.00 × 3, 0.87 × 2 and minority 1.00 × 2, 0.29 × 2, 0.07.", "The electrons with a U may settle in several states, and this is the lowest that a search found in this cell. The orbitals with a U have less symmetry than the starting structure, and the atoms were free to follow.", "The crystal comes out as a metal with its U, which suits insulators: a U favours moments, and an order of charges or orbitals that would open a gap can be missed."]}, "run_times": {"relaxation_and_ground_state": ["The learned potential PET-OMat, first guess at the structure, which DFT may not use (9 atoms): 9 s on 4 vCPUs (AMD EPYC).", "r²SCAN+U+rVV10 single point, 25 runs: from 8 s (9 atoms, 4×4×4 k-mesh, light settings) to 83 s (9 atoms, 7×7×7 k-mesh, spin-polarised) on 4 vCPUs (Intel Xeon), summing to 8.7 min.", "r²SCAN+U+rVV10 single point, 6 runs (spin-polarised): from 14 s (18 atoms, 32 k-points, light settings) to 2.1 min (36 atoms, 121 k-points) on 16 vCPUs (Intel Xeon), summing to 4.8 min.", "r²SCAN+U+rVV10 relaxation, 8 runs (spin-polarised): from 10 s (9 atoms, 5×5×5 k-mesh, 5 steps) to 3.2 min (18 atoms, 196 k-points, 9 steps) on 16 vCPUs, summing to 7.6 min.", "r²SCAN+U+rVV10 search for the lowest filling of the orbitals, 2 runs (9 atoms, 2×2×2 k-mesh, spin-polarised, light settings): 39 s to 9.1 min each on 4 vCPUs (Intel Xeon).", "r²SCAN+U+rVV10 single point (36 atoms, 98 k-points, spin-polarised): 6.0 min on 32 vCPUs (Intel Xeon).", "r²SCAN+U+rVV10 single point, 2 runs (18 atoms, 196 k-points, spin-polarised): 3.1 to 3.3 min each on 16 vCPUs (Intel Xeon).", "r²SCAN+U+rVV10 relaxation (18 atoms, 108 k-points, spin-polarised, 5 steps): 10 min on 16 vCPUs (Intel Xeon).", "r²SCAN+U+rVV10 single point with band energies, 2 runs (9 atoms, 484 k-points, spin-polarised): 13 s (bands at 3 k-points) and 19 s (bands at 111 k-points) on 16 vCPUs (Intel Xeon).", "Together these used 12 vCPU-hours."]}}